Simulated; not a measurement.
{"formula": "PaSeCl2", "space_group": "P2_1/m", "property": "magnetic ground state among collinear orders", "method": {"name": "r²SCAN+rVV10", "program": "dft", "known_error": "On compounds of Ce, Yb and the actinides in our tests, it told rightly whether a magnet has a net moment or is an antiferromagnet in 29 of 41, and gave moments to 30 of 43 that have no magnetic order. Its competing phases and elements may have used any of our builds. Put on one zero, their energies agreed within 0.13 meV per atom in nine of ten, but about one magnetic run in fifty ended in another state."}, "notes": ["The moments are spins alone, and a site's is that within a sphere whose radius is about 0.4 of its atom's shortest bond.", "The values with spin–orbit coupling rest on a further run, with no atom moved and the spins started along c. All the others leave it out.", "Few compounds of Pa have been made, so a missing competing phase is likelier than usual.", "A partly filled 5f shell has several states in r²SCAN, and a calculation can end in one that is up to 0.1 eV per atom above the lowest, with another gap and another ranking of the magnetic orders.", "The moments on protactinium are the spins alone, without the orbital moment, which opposes the spin and is usually as large or larger. The real moments on protactinium, and their order, may be quite different, or they may vanish.", "The fillings of the 5f orbitals in these states weren't compared, so some of the difference between them may not be a coupling of the spins.", "r²SCAN puts the filled 5f levels of protactinium too high and the empty ones too low, so the real gap may be much wider than r²SCAN's, as it was by 1.5 to 2 eV in our tests of three dioxides.", "With spin–orbit coupling a gap in r²SCAN+rVV10 is usually too narrow, so it needn't be nearer the real one than the gap without."], "caution": "Some of these results are doubtful; see the notes after them.", "values": {"magnetic_order": "antiferromagnetic", "kind_of_order_is_decided_in_this_method": true, "net_moment_μB_per_formula_unit": 0.0, "site_moments_μB": {"Pa": [0.91, -0.91]}, "with_spin_orbit": {"sizes_of_spin_moments_μB": {"Pa": 0.83}}, "without_it_on_the_same_k_points": {"sizes_of_spin_moments_μB": {"Pa": 0.91}}, "list_of_orders": [{"order": "the ground state's order (spins opposed in all of the Pa–Pa pairs at 4.25 Å, half at 4.32 Å, 1/4 at 6.22 Å and half at 6.59 Å)", "energy_meV_per_magnetic_atom": -123}, {"order": "spins opposed in all of the Pa–Pa pairs at 4.25 Å, half at 4.32 Å, 3/4 at 6.22 Å and half at 6.59 Å", "energy_meV_per_magnetic_atom": -123}, {"order": "parallel spins", "energy_meV_per_magnetic_atom": 0}, {"order": "spins opposed in none of the Pa–Pa pairs at 4.25 Å, none at 4.32 Å, half at 6.22 Å and none at 6.59 Å", "energy_meV_per_magnetic_atom": 0.1}]}, "structure": {"cell": {"a": 6.217, "b": 4.248, "c": 9.265, "beta": 91.94}, "sites": [["Pa", "2e", 0.0995, 0.25, 0.1943], ["Se", "2e", 0.7498, 0.25, 0.9824], ["Cl", "2e", 0.0705, 0.25, 0.6571], ["Cl", "2e", 0.4486, 0.25, 0.3431]], "relaxed_in": "r²SCAN+rVV10", "starting_structure": "a calculated one from the Alexandria database"}, "ground_state": {"method": "r²SCAN+rVV10", "program": "dft", "energy_above_hull_meV_per_atom": 102}, "notes_on_the_results": {"notes": ["By their coarse meshes of k-points, the list's energies can be several meV off.", "The crystal's relaxation moved far from the starting structure.", "Spins are opposed in all of the Pa–Pa pairs at 4.25 Å and in half at 4.32 Å. The spins form (010) layers 2.1 Å apart, two up and two down.", "This is the lowest state found from 24 collinear starts. The list's distances and energies, per Pa, are from rougher runs with fewer k-points, on one structure close to the final one. With the two compared states relaxed and with the full k-points, this state lies 113 meV per Pa below parallel spins. The list leaves out further states, from +0.3 up."]}}